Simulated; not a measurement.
{"formula": "CoTiO3", "space_group": "R-3", "property": "relaxed structure and ground state", "method": {"name": "RPBE", "program": "dft", "in_general": "The crystal is relaxed with density functional theory in a plane-wave PAW code, using RPBE, a GGA functional, with spin. DFT starts from a learned potential's guess (PET-MAD or PET-OMat) where that lies near the starting structure, and from the starting structure too where the guess goes far. A few collinear magnetic orders are tried wherever a moment survives, and the relaxation keeps the starting symmetry unless such an order lowers it. All this is at 0 K, for perfectly ordered crystals, without zero-point energy, spin–orbit coupling, a Hubbard U or long-range dispersion forces."}, "structure": {"cell": {"a": 5.117, "c": 14.163}, "sites": [["Co", "6c", 0, 0, 0.1461], ["Ti", "6c", 0, 0, 0.3557], ["O", "18f", 0.0167, 0.3674, 0.9206]], "relaxed_in": "RPBE", "starting_structure": "a measured one from the Crystallography Open Database", "before_relaxation": {"space_group": "R-3", "cell": {"a": 5.065, "c": 13.92}, "sites": [["Co", "6c", 0, 0, 0.1451], ["Ti", "6c", 0, 0, 0.3535], ["O", "18f", 0.0203, 0.3777, 0.9217]]}}, "values": {"volume_Å3_per_atom": 10.71, "density_g_per_cm3": 4.8, "formation_energy_eV_per_atom": -1.939, "band_gap_eV": 0.38, "least_direct_gap_eV": 0.46, "magnetic_order": "antiferromagnetic", "net_spin_moment_μB_per_formula_unit": 0.0, "largest_atomic_spin_moment_μB": 2.46}, "measured": ["Measured at an unlisted temperature: a = 5.065 Å and c = 13.920 Å (Newnham et al., Acta Crystallographica 17, 240, 1964; COD 2310633). The relaxed volume is 3.9% larger. In the measured cell, the relaxed fractional coordinates put every atom within 0.05 Å of its measured place."], "notes_on_the_results": {"notes": ["Relaxed CoTiO₃: space group R-3, 10 atoms in the primitive cell, 10.71 Å³ per atom, 4.80 g/cm³", "Neighbours: Co has 6 O (3 at 2.07 and 3 at 2.20 Å) [CoO₆ octahedron, angles 77 to 101°]. Ti has 6 O (3 at 1.89 and 3 at 2.14 Å) [TiO₆ octahedron, uneven bonds, angles 80 to 103°]. O has 2 Ti at 1.89 and 2.14 Å and 2 Co at 2.07 and 2.20 Å. The shortest Co–Ti distance is 2.97 Å, Co–Co 3.01 Å and Ti–Ti 3.02 Å.", "Formation energy: −1.939 eV per atom, from ferromagnetic hcp Co (space group P6_3/mmc), hcp Ti (space group P6_3/mmc) and O₂ molecules.", "Magnetism: antiferromagnetic, with no net moment. Spins are parallel out to 3.01 Å, and opposed in all of the Co–Co pairs at 4.14 Å and in none at 5.12 Å. The spins form alternating (001) layers, 4.7 Å apart. The moments within atomic spheres, whose radii are about 0.4 of each atom's shortest bond and so grow with it, are Co ±2.46, Ti ±0.05, O ±0.08 μB.", "This is the lowest state found from nine collinear starts. On the structure relaxed from parallel spins, rougher runs with fewer k-points give the states these energies in meV per Co, by the share of Co–Co pairs that are opposed: this order (none at 3.01 Å and all at 4.14 Å), −5.2; parallel, 0; 1/3 at 3.01 Å and none at 4.14 Å, +11.7; 1/3 at 3.01 Å and all at 4.14 Å, +13.1; all at 3.01 Å and all at 4.14 Å, +42. With the full k-points, and relaxed only where that promised a gain, this state lies 5.2 meV per Co below parallel spins. Relaxing this order promised next to no gain, so its structure is the one to which the parallel start relaxed. The list leaves out further states, from +26 up.", "Band gap (RPBE): 0.38 eV, indirect. The least direct gap is 0.46 eV. That is in the zone of the magnetic cell, which is twice as large as the crystal's primitive cell and folds its bands."]}, "run_times": {"this_calculation": ["RPBE single point, 9 runs: from 2 s (10 atoms, 5×5×5 k-mesh, light settings) to 49 s (10 atoms, 8×8×8 k-mesh, spin-polarised) on 4 vCPUs, summing to 2.5 min.", "RPBE single point, 5 runs (20 atoms, spin-polarised): from 5 s (64 k-points, light settings) to 34 s (256 k-points) on 16 vCPUs, summing to 66 s.", "RPBE relaxation (10 atoms, 432 k-points, spin-polarised, 9 steps): 82 s on 16 vCPUs (Intel Xeon).", "RPBE single point with band energies, 2 runs (20 atoms, 256 k-points, spin-polarised): 14 s (bands at 26 k-points) and 36 s (bands at 119 k-points) on 16 vCPUs.", "Together these used 63 vCPU-minutes."]}}